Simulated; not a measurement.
{"formula": "Ag3PS4", "space_group": "Pmn2_1", "property": "core-level shift in X-ray photoemission", "of": {"line": "P 2p", "reference": "CoP, in space group 62"}, "method": {"name": "r²SCAN without spin–orbit coupling, with a core electron taken out of one atom in a supercell of 32 atoms, and the valence electrons relaxed (ΔSCF). Our own script subtracts the reference crystal's result", "program": "VASP 6.6.1, with our DFT code and pydefect 0.10.1 for a charged supercell's images", "known_error": "In our tests on 31 lines of mostly covalent crystals with a gap and no oxygen or halogen, it missed the measured shifts by 0.3 eV on average, usually too high, and by about 0.9 in diamond, AlN and ZnS, while in ionic oxides most shifts were about 1 eV too high."}, "notes": ["The hole leaves the supercell charged. The screening part includes a correction of +0.37 eV for its periodic images, with the electrons' permittivity of 6.4 to 6.6 that our DFT code gives in r²SCAN.", "Counted from the valence band's top, as the known error's measurements of such crystals are too, a shift tells as much of that top as of the atom's charge. Counted from the Fermi level, as most spectra are, the line would lie higher by up to that top's real distance from the conduction band. The top is r²SCAN's, whose error differs between kinds of state, so a small shift between two crystals with unlike tops may be the functional's.", "A positive shift is a higher binding energy than the reference's. The initial-state part is from the level's depth in the ground state, and the screening part is positive where the hole is screened less well than in the reference. Satellites, vibrations and surfaces are left out.", "The level's depth is from the crystal's own cell, and the screening part from two runs of the supercell with the same settings, with the hole and without. There the hole's atom is a species of its own, and the others may have softer PAW files.", "The reference was calculated at its measured structure.", "The remaining notes are on the crystal's structure and ground state.", "r²SCAN puts Cu's and Ag's filled d levels too high, so such a compound's gap is typically 0.6 to 1.1 eV too narrow, and can close."], "values": {"binding_energy_from_the_valence_band_top_eV": 131.41, "binding_energy_shift_eV": 1.91, "initial_state_part_eV": 1.05, "screening_part_eV": 0.86, "counted_from": "the valence band's top", "reference_counted_from": "the Fermi level"}, "structure": {"cell": {"a": 7.638, "b": 6.907, "c": 6.51}, "sites": [["Ag", "2a", 0, 0.1479, 0], ["Ag", "4b", 0.2234, 0.2996, 0.4452], ["P", "2a", 0, 0.8054, 0.4688], ["S", "2a", 0, 0.0763, 0.6011], ["S", "2a", 0, 0.8084, 0.1543], ["S", "4b", 0.2202, 0.6568, 0.567]], "relaxed_in": "r²SCAN", "starting_structure": "a measured one from the Crystallography Open Database"}, "ground_state": {"method": "r²SCAN", "program": "our DFT code", "energy_above_hull_meV_per_atom": 0, "magnetic_order": "none"}, "run_times": {"this_property": ["Our DFT code, r²SCAN DFPT permittivity and Born charges with their ground state (16 atoms, 54 k-points, 360-point k-mesh for the field's response in a reduced basis): 10 min on 16 vCPUs (Intel Xeon).", "pydefect, image-charge correction: 2 s on 4 vCPUs (AMD EPYC).", "Its runs, timed or not, include those on its reference."]}}